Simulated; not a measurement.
{"formula": "ZnGa2Te3Se", "space_group": "P1", "property": "orbital make-up of the electronic states", "method": {"name": "r²SCAN+rVV10, with Löwdin's projections of the states", "program": "our DFT code", "known_error": "In our tests on 61 crystals, our DFT code and VASP agreed within 0.05 eV on a centre and 1 point on a share nine times in ten, but another choice of orbitals often changes a share by 10 to 60% of itself, and typically moves a centre by 0.1 eV, or by 0.3 for an early metal's d and 0.7 for a metal's p."}, "notes": ["Our DFT code projects the states on free atoms' orbitals, made orthogonal by Löwdin's method, and our own script averages over energy, so counts and shares are approximate.", "A shell's centre is the mean energy of the middle 80% of its filled states, over all its element's atoms, and its marks are the means around their 10% and 90% points. Its count includes its share of the bonds, so a formally empty shell has one too.", "In our tests against measurement (in arXiv:1505.05245 and arXiv:2007.11150), r²SCAN put the d states of Zn and Cd 1.6 to 3.2 eV too high.", "Energies are from the valence-band top, and states are counted down to −17 eV. A shell may have gaps between its marks, so its centre is a mean and needn't be a level. Weight in a distant band can pull a mark far out, and the centre too.", "The shares of the highest filled and the lowest empty state are means over any states that are degenerate with them. Those within 0.3 eV can differ, since a flatter band nearby can outweigh that state.", "The rest of the states lies in shells that aren't named, such as most elements' outer s, or in no orbital, as between the atoms. Most metals' empty p shells aren't projected on, so their neighbours' counts and shares take in part of that weight.", "These states are calculated without spin–orbit coupling, which would split Se 4p and Te 5p.", "The remaining notes are on the crystal's structure and ground state.", "The gap in r²SCAN+rVV10 is typically 20 to 30% too narrow, by our tests.", "With spin–orbit coupling a gap in r²SCAN+rVV10 is usually too narrow, so it needn't be nearer the real one than the gap without."], "structure": {"cell": {"a": 5.868, "b": 5.879, "c": 7.085, "alpha": 114.37, "beta": 113.48, "gamma": 90.86}, "sites": [["Zn", "1a", 0, 0, 0], ["Ga", "1a", 0.5206, 0.5226, 0.0012], ["Ga", "1a", 0.7549, 0.2819, 0.5158], ["Te", "1a", 0.1411, 0.121, 0.735], ["Te", "1a", 0.3788, 0.88, 0.2753], ["Te", "1a", 0.9136, 0.4189, 0.2733], ["Se", "1a", 0.6231, 0.6417, 0.7478]], "relaxed_in": "r²SCAN+rVV10", "starting_structure": "a calculated one from the Open Quantum Materials Database"}, "values": {"filled_shells": {"Zn 3d": {"electrons_per_atom": 10.0, "centre_eV": -6.93, "lower_mark_eV": -7.1, "upper_mark_eV": -6.7}, "Ga 4s": {"electrons_per_atom": 1.1, "centre_eV": -7.08, "lower_mark_eV": -12.2, "upper_mark_eV": -4.2}, "Ga 4p": {"electrons_per_atom": 1.9, "centre_eV": null, "lower_mark_eV": null, "upper_mark_eV": -1.5}, "Te 5s": {"electrons_per_atom": 1.7, "centre_eV": -10.92, "lower_mark_eV": -11.8, "upper_mark_eV": -6.2}, "Te 5p": {"electrons_per_atom": 4.4, "centre_eV": -2.38, "lower_mark_eV": -5.5, "upper_mark_eV": -0.6}, "Se 4p": {"electrons_per_atom": 4.6, "centre_eV": -2.93, "lower_mark_eV": -6.0, "upper_mark_eV": -1.1}}, "shares_within_0.3_eV_of_the_valence_band_top_percent": {"Te 5p": 78, "Se 4p": 12, "Ga 4p": 4, "Te 5s": 2, "Zn 3d": 1, "the rest": 3}, "shares_within_0.3_eV_of_the_conduction_band_bottom_percent": {"Ga 4s": 29, "Te 5p": 27, "Ga 4p": 10, "Se 4p": 7, "Te 5s": 4, "the rest": 23}, "shares_of_the_highest_filled_state_percent": {"Te 5p": 78, "Se 4p": 14, "Ga 4p": 2, "Te 5s": 2, "Zn 3d": 1, "the rest": 2}, "shares_of_the_lowest_empty_state_percent": {"Ga 4s": 28, "Te 5p": 21, "Ga 4p": 12, "Se 4p": 6, "Te 5s": 5, "the rest": 27}}, "ground_state": {"method": "r²SCAN+rVV10", "program": "our DFT code", "energy_above_hull_meV_per_atom": 12, "magnetic_order": "none"}, "notes_on_the_results": {"notes": ["Part of Ga 4p lies far down, among the s bands, which pull its lower mark down to −11.9 eV, and can pull its centre too, which comes out at −4.94 eV, so neither is given as a value."]}, "run_times": {"this_property": ["Our DFT code, r²SCAN+rVV10 single point with density of states (7 atoms, 5×5×5 k-mesh, 1,210-point k-mesh for the density of states): 75 s on 16 vCPUs (AMD EPYC)."]}}